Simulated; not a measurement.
{"fragment": "CH3CH2C(O)CCCHCHC", "formula": "C8H7O", "face": "Mo(321)", "about": "Part of a network of reactions for the thermal atomic layer deposition of Mo on itself. The slab was cut from the crystal at rev-vdW-DF2's lattice (a = 3.149 Å), and is 8.2 Å thick, with its lowest 45% of atoms held. It has narrow (110) terraces, between close-packed steps. In rev-vdW-DF2's tests of this slab with Cl, CO and an adatom, a finer k-mesh than the energies' moved an energy of adsorption by up to 0.02 eV (0.9%), a wider cell (where the site was the same) by 0.010 eV (0.5%), and more held layers by 0.007 eV (0.4%), where the percentages are of those energies' mean size.", "method": "Plane-wave PAW DFT. rev-vdW-DF2 made the structures and vibrations, from starts that learned potentials proposed, and r²SCAN+rVV10, optB88-vdW and RPBE are single points on those structures. optB88-vdW is close kin to rev-vdW-DF2, so their agreement shows little, and RPBE has no dispersion, so it binds large fragments too weakly. A star marks what is adsorbed. Each fragment is alone in its cell on a clean face, where a film that grows is crowded and rough. Energies are electronic, with no zero-point energy unless they say so. The slab is Mo66, with its lowest 30 atoms held, in a cell of 1.11 nm² by 27.5 Å, with a dipole correction. Its k-mesh is 2×2 shifted for structures and 3×3 for energies, which are extrapolated from a Gaussian smearing of 0.2 eV. Each energy had a search for lower electronic states. rev-vdW-DF2's also tested for a magnet, and the other methods have spin only where it found one. Free molecules and solids were relaxed in rev-vdW-DF2 too, in cells and meshes of their own, and each method has one cutoff for them and the slab. Atoms count as bonded within 1.22 times the sum of their covalent radii plus 0.1 Å, and hollows of different stacking aren't told apart. Wavenumbers are with the slab held still, so by the reduced mass the stretch of a bond to one of its atoms is too low, by up to about half where that atom is much the lighter.", "search": "The learned potential PET-MAD relaxed 112 starts, which were made by docking it at random sites. It then tried 96 changes to the lowest. Another learned potential relaxed 144 more starts. DFT relaxed 5 of the proposed structures.", "known_errors": ["Against 9 binding energies of H, O and small molecules on Ru, Rh and Ir, derived from measurements, the mean absolute error was 0.33 eV (29% of the mean size) in rev-vdW-DF2, 0.49 (43%) in r²SCAN+rVV10, 0.33 (29%) in optB88-vdW and 0.29 (25%) in RPBE. In rev-vdW-DF2, all of them were too strong. RPBE's error is mostly that of NH₃ and two alkanes, which it binds too weakly or not at all. In rev-vdW-DF2, 7 differences between them of over 0.2 eV (0.61 on average) were 25% off, and 100% had the right sign. So rev-vdW-DF2 missed our pass mark (0.2 eV and 25%, with differences under 50% off and 85% right in sign). Trends between faces are barely tested. No measured case had a halogen, a precursor or a large ligand, or was on Mo or a compound.", "A random 75 early fragments were searched again, about three times as hard and from another seed. In rev-vdW-DF2 that found a state over 0.1 eV lower (3% of a mean formation energy) in 6 of them, by at most 0.8 eV. The larger ones among them had had about 50 to 65 starts on PET-MAD, where later ones have 112."], "first_starts_that_became_something_else_on_PET-MAD": {"cyclo[C(C(CH2CH3)(O))CCHCHC]*": 1, "cyclo[C(CH2CH3)(O)CCCHCHC]*": 1}, "formation_energy_eV": {"reaction": "8 CH4(g) + H2O(g) → CH3CH2C(O)CCCHCHC* + 13.5 H2(g)", "rev-vdW-DF2": 5.02, "r²SCAN+rVV10": 5.82, "optB88-vdW": 5.16, "RPBE": 8.15, "range": "3.13 eV, 52% of their mean size (0.80 eV without RPBE)", "signs": "agree"}, "in_rev-vdW-DF2": {"bonded": "C to 3 Mo (×2); C to 2 Mo; C to 1 Mo (×2); C to 4 Mo; O to 2 Mo", "bonds_to_the_slab_Å": {"C1–Mo(s)": [2.08, 2.1, 2.19], "C2–Mo(s)": [2.57, 2.69], "C4–Mo(s)": [2.23], "C6–Mo(s)": [2.19, 2.22, 2.38], "C7–Mo(s)": [2.31, 2.33, 2.43, 2.64], "C8–Mo(s)": [2.26], "O9–Mo(s)": [2.1, 2.21]}, "own_bonds_Å": {"C1–C2": 1.44, "C2–C4": 1.47, "C4–C6": 1.45, "C6–C7": 1.47, "C7–C8": 1.44, "C8–O9": 1.38, "C8–C10": 1.5, "C10–C13": 1.53}, "bader_charge_e": -2.8, "bader_charges_e": {"C1": -0.85, "C2": -0.18, "C4": -0.16, "C6": -0.57, "C7": -0.46, "C8": 0.39, "O9": -1.11, "C10": 0.07, "C13": 0.03}, "work_function_eV": {"clean": 4.45, "with_it": 4.12}, "d_band_centre_of_the_bonded_atoms_when_clean_eV": -0.19, "largest_move_of_a_slab_atom_Å": 0.18, "wavenumbers_cm-1": "67 74 132 177 187 210 249 256 274 314 361 377 383 435 445 490 493 562 639 676 721 737 771 806 880 957 978 1036 1041 1125 1136 1187 1219 1244 1263 1306 1334 1359 1411 1438 1450 2845 2898 2925 2994 3002 3011 3029", "poses_and_their_eV_above_it_on_the_structures_mesh": [["C to 3 Mo (×2); C to 2 Mo; C to 1 Mo (×2); C to 4 Mo; O to 2 Mo", 0.0], ["C to 4 Mo (×2); C to 1 Mo (×2); C to 3 Mo (×2); O to 3 Mo", 0.37], ["C to 4 Mo (×2); C to 1 Mo (×3); C to 3 Mo; O to 2 Mo", 0.49], ["C to 3 Mo (×2); C to 2 Mo (×3); C to 1 Mo; O to 2 Mo", 0.53]], "structure_Å": "C1 0.00 0.00 0.68; C2 1.10 0.87 1.01; H3 0.85 1.82 1.53; C4 2.46 0.37 1.27; H5 2.98 0.72 2.17; C6 2.98 -0.69 0.44; C7 3.62 -2.01 0.54; C8 3.38 -2.89 1.66; O9 3.68 -4.23 1.54; C10 2.95 -2.48 3.04; H11 3.86 -2.44 3.67; H12 2.57 -1.45 2.99; C13 1.91 -3.40 3.67; H14 2.29 -4.43 3.76; H15 0.99 -3.43 3.07; H16 1.64 -3.05 4.68; Mo(s) 0.21 0.69 -1.39; Mo(s) -1.99 -0.06 0.07; Mo(s) 0.15 -1.98 0.01; Mo(s) 3.18 1.23 -0.65; Mo(s) 2.17 -1.23 -1.52; Mo(s) 5.09 -0.70 -0.66; Mo(s) 4.20 -3.05 -1.46; Mo(s) 2.09 -3.84 0.06; Mo(s) 4.22 -5.64 0.08"}, "run_times": ["a search for a fragment's poses with the learned potential PET-MAD (82 atoms): 845 s on 16 vCPUs (Intel Xeon).", "relaxations with a learned potential, and not DFT (82 atoms): 23 s on one shared H100.", "rev-vdW-DF2 relaxation of a slab, 6 runs (66 to 82 atoms): 29 to 478 s each on 16 vCPUs (AMD EPYC).", "rev-vdW-DF2 single point on a slab, with a search for lower electronic states, 3 runs (66 to 82 atoms): 27 to 1,323 s each on 16 vCPUs (AMD EPYC, Intel Xeon).", "r²SCAN+rVV10 single point on a slab, with a search for lower electronic states, 2 runs (66 to 82 atoms): 169 to 185 s each on 16 vCPUs (AMD EPYC).", "optB88-vdW single point on a slab, with a search for lower electronic states, 2 runs (66 to 82 atoms): 40 to 204 s each on 16 vCPUs (AMD EPYC, Intel Xeon).", "RPBE single point on a slab, with a search for lower electronic states, 2 runs (66 to 82 atoms): 35 to 53 s each on 16 vCPUs (AMD EPYC).", "rev-vdW-DF2 force constants of an adsorbate by finite differences in the DFT code, 3 runs (82 atoms): 500 to 830 s each on 16 vCPUs (AMD EPYC, Intel Xeon)."]}